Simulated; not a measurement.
{"formula": "Rb3Pb2Br3Cl4", "space_group": "Imm2", "property": "effective masses", "method": {"name": "r²SCAN+rVV10 without spin–orbit coupling or phonons, as the bare bands' conductivity masses, averaged over each edge's carriers at 300 K", "program": "The DFT code and BoltzTraP2 26.3.1", "known_error": "Without spin–orbit coupling, masses in compounds of Tl, Pb, Bi, Po or At can be far off, and in our tests on two lead chalcogenides were about four times the measured ones or more."}, "notes": ["A carrier's mass is the harmonic mean over directions.", "The distance to the next band is the least at one k-point, among the states within 0.1 eV of the edge.", "Spin–orbit coupling on its heavy atoms can change the masses markedly.", "Values are capped at 50 mₑ. A heavier mass is only rough, and the interpolation's noise can make it far too light.", "Coordinates of k are in the reciprocal axes of the conventional cell.", "The remaining notes are on the crystal's structure and ground state.", "Without spin–orbit coupling, the gap in r²SCAN+rVV10 of a halide of Tl or Pb is typically about 10% too narrow.", "With spin–orbit coupling a gap in r²SCAN+rVV10 is usually too narrow, so it needn't be nearer the real one than the gap without."], "caution": "The crystal's structure or ground state is in some doubt; see the notes after the results.", "values": {"electron_mass_mₑ": 0.36, "electron_masses_by_direction_mₑ": {"along a": 0.14, "along c": 1.0, "along b": "over 50"}, "electron_density_of_states_mass_mₑ": 1.1, "effective_density_of_conduction_states_at_300_K_per_cm3": 2.9e+19, "conduction_bottom_at": "zone-boundary point k = (0.5, 0.5, 0.5)", "distance_to_the_next_conduction_band_eV": 0.22, "hole_mass_mₑ": 0.46, "hole_masses_by_direction_mₑ": {"along a": 0.22, "along c": 0.49, "along b": "over 50"}, "hole_density_of_states_mass_mₑ": 1.0, "effective_density_of_valence_states_at_300_K_per_cm3": 2.5e+19, "valence_top_at": "zone-boundary point k = (0.5, 0.5, 0.5)", "distance_to_the_next_valence_band_eV": 0.18}, "structure": {"cell": {"a": 5.846, "b": 26.974, "c": 5.644}, "sites": [["Rb", "2a", 0, 0, 0], ["Rb", "4d", 0, 0.1825, 0.0728], ["Pb", "4d", 0, 0.3898, 0.007], ["Br", "2b", 0, 0.5, 0.0164], ["Br", "4d", 0, 0.1028, 0.5594], ["Cl", "4d", 0, 0.2898, -0.15], ["Cl", "4d", 0, 0.4057, 0.5236]], "relaxed_in": "r²SCAN+rVV10", "starting_structure": "a calculated one from the Alexandria database"}, "ground_state": {"method": "r²SCAN+rVV10", "program": "dft", "energy_above_hull_meV_per_atom": 77, "magnetic_order": "none"}, "notes_on_the_results": {"notes": ["Electrons, whose edge lies at the zone-boundary point k = (0.5, 0.5, 0.5): 0.14 mₑ along a, 1.03 along c and 7800 along b, with a harmonic mean of 0.36. Their density-of-states mass, with all bands and valleys, is 1.11 mₑ. At the edge's own wavevector, the next band lies 0.27 eV higher. Among the states within 0.1 eV of the edge, that vertical distance falls to about 0.22 eV.", "Holes, whose edge lies at the zone-boundary point k = (0.5, 0.5, 0.5): 0.22 mₑ along a, 0.49 along c and 7400 along b, with a harmonic mean of 0.46. Their density-of-states mass, with all bands and valleys, is 1.00 mₑ. At the edge's own wavevector, the next band lies 0.18 eV lower. Among the states within 0.1 eV of the edge, that vertical distance is no smaller.", "The remaining notes are on the crystal's structure and ground state.", "The crystal's relaxation moved far from the starting structure."]}, "run_times": {"this_property": ["r²SCAN+rVV10 single point with band energies, 6 runs (12 atoms, 25 k-points): from 5 s (bands at 33 k-points) to 48 s (bands at 320 k-points) on 16 vCPUs, summing to 2.7 min.", "r²SCAN+rVV10 single point with band energies (12 atoms, 25 k-points, bands at 2 k-points): 11 s on 4 vCPUs (Intel Xeon).", "BoltzTraP2, band interpolation and Boltzmann transport (12 atoms, 6 bands, 494 irreducible k-points): 9 s on 4 vCPUs (Intel Xeon).", "Together these used 45 vCPU-minutes."]}}